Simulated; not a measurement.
{"formula": "HfZrO4", "space_group": "P2_1/c", "property": "Seebeck coefficient against doping and temperature", "of": {"carriers": "holes"}, "method": {"name": "Boltzmann equation at a constant relaxation time, on r²SCAN's bands with spin–orbit coupling", "program": "The DFT code and BoltzTraP2 26.3.1", "known_error": "In our only tests with gaps over 1 eV in r²SCAN, on three oxides and TiCoSb, whose gaps reach 2.2 eV, it fell short of all 14 measured coefficients, typically by a third."}, "notes": ["BoltzTraP2 interpolated the bands from 287 k-points that symmetry leaves distinct, and misses further points near the edges by about 1 meV.", "Each mass is that of one parabolic band with as many holes and the same conductivity or Seebeck coefficient.", "The values without an axis are for grains of all orientations side by side. In so low a symmetry the axes are the conductivity's principal ones, which are found anew at each doping and temperature.", "While one sign of carrier conducts, the coefficient depends on how the relaxation time changes with energy, and not on its length. The second set of values has scattering in proportion to the density of states, which in doped crystals missed measurements by more, nearly always falling short, and sometimes had the wrong sign.", "Doping only moves the Fermi level in the static crystal's bands, which is crude at 10²¹ per cm³. Phonon drag and polarons are left out, and whether the crystal can be so doped or so heated isn't calculated.", "The remaining notes are on the crystal's structure and ground state.", "The gap in r²SCAN is typically 20 to 30% too narrow, by our tests."], "caution": "Some of these results are doubtful; see the notes after them.", "values": {"net_doping_per_cm3": [1e+18, 1e+19, 1e+20, 1e+21], "seebeck_coefficient_microvolt_per_K": {"300 K": [582, 384, 195, 59], "600 K": [671, 473, 278, 109], "900 K": [727, 529, 332, 154]}, "seebeck_coefficient_with_scattering_by_density_of_states_microvolt_per_K": {"300 K": [533, 337, 154, 34], "600 K": [621, 424, 230, 67], "900 K": [670, 472, 276, 96]}, "seebeck_coefficient_by_axis_microvolt_per_K": {"best conducting": {"300 K": [581, 384, 194, 57], "600 K": [670, 472, 277, 110], "900 K": [729, 531, 335, 160]}, "second": {"300 K": [581, 384, 194, 58], "600 K": [670, 472, 277, 108], "900 K": [725, 527, 331, 152]}, "third": {"300 K": [584, 386, 197, 61], "600 K": [674, 476, 281, 110], "900 K": [726, 528, 332, 150]}}, "conductivity_over_relaxation_time_1e18_per_ohm_m_s": {"300 K": [0.014, 0.14, 1.4, 13], "600 K": [0.014, 0.14, 1.4, 13], "900 K": [0.013, 0.13, 1.3, 12]}, "conductivity_over_relaxation_time_by_axis_1e18_per_ohm_m_s": {"best conducting": {"300 K": [0.015, 0.15, 1.4, 13], "600 K": [0.014, 0.14, 1.4, 13], "900 K": [0.013, 0.13, 1.3, 12]}, "second": {"300 K": [0.014, 0.14, 1.4, 13], "600 K": [0.014, 0.14, 1.4, 13], "900 K": [0.013, 0.13, 1.3, 12]}, "third": {"300 K": [0.013, 0.13, 1.3, 13], "600 K": [0.013, 0.13, 1.3, 12], "900 K": [0.012, 0.12, 1.2, 12]}}, "fermi_level_below_the_valence_band_top_eV": {"300 K": [-0.11, -0.05, 0.02, 0.18], "600 K": [-0.28, -0.16, -0.03, 0.16], "900 K": [-0.46, -0.28, -0.1, 0.13]}, "conductivity_mass_in_electron_masses": {"300 K": [2.0, 2.0, 2.0, 2.1], "600 K": [2.1, 2.1, 2.1, 2.2], "900 K": [2.2, 2.2, 2.2, 2.3]}, "seebeck_mass_in_electron_masses": {"300 K": [2.0, 2.0, 2.0, 2.0], "600 K": [2.0, 2.0, 2.0, 2.0], "900 K": [2.0, 2.0, 2.0, 2.1]}, "highest_power_factor_over_relaxation_time_1e10_W_per_m_K2_s": {"300 K": 5.8, "600 K": 16, "900 K": 28}, "doping_at_that_power_factor_per_cm3": {"300 K": 2e+20, "600 K": 7e+20, "900 K": 1e+21}, "seebeck_coefficient_at_that_power_factor_microvolt_per_K": {"300 K": 137, "600 K": 135, "900 K": 154}, "gap_of_these_bands_eV": 4.26}, "structure": {"cell": {"a": 5.834, "b": 4.853, "c": 5.833, "beta": 112.55}, "sites": [["Hf", "2a", 0, 0, 0], ["Zr", "2d", 0.5, 0, 0.5], ["O", "4e", 0.151, 0.1963, 0.3452], ["O", "4e", 0.3456, 0.6929, 0.6507]], "relaxed_in": "r²SCAN", "starting_structure": "a calculated one from the Materials Project"}, "ground_state": {"method": "r²SCAN", "program": "dft", "energy_above_hull_meV_per_atom": 52, "magnetic_order": "none"}, "notes_on_the_results": {"notes": ["The bands have a gap of 4.26 eV, against a gap of 4.28 eV without spin–orbit coupling.", "Within 0.3 eV of their top, the valence bands have maxima at Γ (one valley).", "The highest power factor is sought among the dopings of 10¹⁷ to 10²¹ per cm³ that give the coefficient the carriers' own sign, and leave the Fermi level within 0.5 eV of the gap. At 900 K it is still rising at one of those limits.", "The remaining notes are on the crystal's structure and ground state.", "Another structure of this formula, one from the Materials Project in space group I4_1md, lies 14 meV per atom below the crystal."]}, "run_times": {"this_property": ["r²SCAN+SOC single point with band energies, 3 runs (12 atoms, 64 k-points): from 11 s (bands at 10 k-points) to 40 s (bands at 227 k-points) on 16 vCPUs (AMD EPYC), summing to 68 s.", "BoltzTraP2, band interpolation and Boltzmann transport (12 atoms, 13 bands, 287 irreducible k-points): 10 s on 4 vCPUs (AMD EPYC).", "BoltzTraP2, band interpolation and search for valleys (12 atoms, 13 bands, 287 irreducible k-points): 5 s on 4 vCPUs (AMD EPYC).", "Together these used 19 vCPU-minutes."]}}